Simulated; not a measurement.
{"series": "infrared bands: dissociative adsorption, as the site's atoms change (reaction: SiH₃CH₃(g) → SiH₃* + CH₃*; crystal: Si; face: (001)-2×1; cover of the other sites: H; site: the two atoms of one dimer)", "what_changes": "the site's atoms", "about": "These values are gathered from the members' own records, and the series may have further members that aren't given here. A pair of members is compared in the methods that have both. The methods disagree on it if two put it in opposite orders, each by more than any stated margin, and it's otherwise too close to tell if one is within that margin. Signs are counted likewise. A percentage is null where the mean size is within the margin. Agreement between methods doesn't show that they're right.", "quantities": [{"quantity": "the harmonic wavenumber of the mean C–H stretch of CH₃ on A, after the step, in cm⁻¹", "methods_and_checks": ["Plane-wave PAW DFT on slabs in VASP 6.6.1, with each method's force constants at its own minimum, for the atoms around the named group alone. In the quantity's name, M stands for an added group's central atom, A for one of the face's own atoms other than C, N, O or a chalcogen, and Hal for a halogen. A mean is over r²SCAN+rVV10's modes of that motion, by our code's assignment, whatever their phase or intensity, so neither it nor a highest mode need be where a member's band peaks. The other methods' modes are matched to those. Anharmonicity, which these values lack, lowers a stretch of H by about 4%, or more if it's hydrogen-bonded. Against 31 measured bands of groups on semiconductors, r²SCAN+rVV10's wavenumbers (with anharmonicity for stretches of H, and otherwise harmonic) are a median 0.6% off, or 12 cm⁻¹, with 12 too high. 30 are within 6%, and the worst is 7% off. Of 23 differences of 20 cm⁻¹ or more between like bands, 23 have the right sign, and their median error is 30%. That passed our marks, which were a median of 2.5%, nine in ten within 6%, four signs in five, and differences to 50%."], "members": [{"member": "at the two atoms of one dimer (bare Ge and bare Ge)", "note": "Here it's the mean C–H stretch of CH₃ on Ge.", "r²SCAN+rVV10": 3095.0, "rev-vdW-DF2": 3004.0, "PBEsol": 3029.0}, {"member": "at the two atoms of one dimer (bare Si and bare Ge)", "note": "Here it's the mean C–H stretch of CH₃ on Si.", "r²SCAN+rVV10": 3072.0, "rev-vdW-DF2": 2980.0, "PBEsol": 3009.0}, {"member": "at the two atoms of one dimer (bare Si and bare Si)", "note": "Here it's the mean C–H stretch of CH₃ on Si.", "r²SCAN+rVV10": 3070.0, "rev-vdW-DF2": 2981.0, "PBEsol": 3010.0}], "agreement": {"margin": 10.0, "all methods": {"on_each_member's_sign": {"agree": 3, "disagree": 0}, "on_each_pair's_order": {"agree": 2, "disagree": 0, "too_close_to_tell": 1}}, "rev-vdW-DF2 against r²SCAN+rVV10": {"on_each_member's_sign": {"agree": 3, "disagree": 0}, "on_each_pair's_order": {"agree": 2, "disagree": 0, "too_close_to_tell": 1}, "mean_difference": -90.7, "mean_absolute_difference_as_percent_of_the_mean_size": 2.9, "mean_absolute_difference_in_changes_between_members_as_percent_of_their_mean_size": 12.0}, "PBEsol against r²SCAN+rVV10": {"on_each_member's_sign": {"agree": 3, "disagree": 0}, "on_each_pair's_order": {"agree": 2, "disagree": 0, "too_close_to_tell": 1}, "mean_difference": -63.0, "mean_absolute_difference_as_percent_of_the_mean_size": 2.0, "mean_absolute_difference_in_changes_between_members_as_percent_of_their_mean_size": 24.0}}}, {"quantity": "the harmonic wavenumber of the mean M–H stretch of MH₃, after the step, in cm⁻¹", "methods_and_checks": ["Plane-wave PAW DFT on slabs in VASP 6.6.1, with each method's force constants at its own minimum, for the atoms around the named group alone. In the quantity's name, M stands for an added group's central atom, A for one of the face's own atoms other than C, N, O or a chalcogen, and Hal for a halogen. A mean is over r²SCAN+rVV10's modes of that motion, by our code's assignment, whatever their phase or intensity, so neither it nor a highest mode need be where a member's band peaks. The other methods' modes are matched to those. Anharmonicity, which these values lack, lowers a stretch of H by about 4%, or more if it's hydrogen-bonded. Against 31 measured bands of groups on semiconductors, r²SCAN+rVV10's wavenumbers (with anharmonicity for stretches of H, and otherwise harmonic) are a median 0.6% off, or 12 cm⁻¹, with 12 too high. 30 are within 6%, and the worst is 7% off. Of 23 differences of 20 cm⁻¹ or more between like bands, 23 have the right sign, and their median error is 30%. That passed our marks, which were a median of 2.5%, nine in ten within 6%, four signs in five, and differences to 50%."], "members": [{"member": "at the two atoms of one dimer (bare Ge and bare Ge)", "note": "Here it's the mean Si–H stretch of SiH₃ on Ge.", "r²SCAN+rVV10": 2209.0, "rev-vdW-DF2": 2139.0, "PBEsol": 2142.0}, {"member": "at the two atoms of one dimer (bare Si and bare Ge)", "note": "Here it's the mean Si–H stretch of SiH₃ on Ge.", "r²SCAN+rVV10": 2208.0, "rev-vdW-DF2": 2138.0, "PBEsol": 2142.0}, {"member": "at the two atoms of one dimer (bare Si and bare Si)", "note": "Here it's the mean Si–H stretch of SiH₃ on Si.", "r²SCAN+rVV10": 2202.0, "rev-vdW-DF2": 2133.0, "PBEsol": 2137.0}], "agreement": {"margin": 10.0, "all methods": {"on_each_member's_sign": {"agree": 3, "disagree": 0}, "on_each_pair's_order": {"agree": 0, "disagree": 0, "too_close_to_tell": 3}}, "rev-vdW-DF2 against r²SCAN+rVV10": {"on_each_member's_sign": {"agree": 3, "disagree": 0}, "on_each_pair's_order": {"agree": 0, "disagree": 0, "too_close_to_tell": 3}, "mean_difference": -69.7, "mean_absolute_difference_as_percent_of_the_mean_size": 3.2, "mean_absolute_difference_in_changes_between_members_as_percent_of_their_mean_size": null}, "PBEsol against r²SCAN+rVV10": {"on_each_member's_sign": {"agree": 3, "disagree": 0}, "on_each_pair's_order": {"agree": 0, "disagree": 0, "too_close_to_tell": 3}, "mean_difference": -66.0, "mean_absolute_difference_as_percent_of_the_mean_size": 3.0, "mean_absolute_difference_in_changes_between_members_as_percent_of_their_mean_size": null}}}, {"quantity": "the harmonic wavenumber of the mean umbrella of CH₃ on A, after the step, in cm⁻¹", "methods_and_checks": ["Plane-wave PAW DFT on slabs in VASP 6.6.1, with each method's force constants at its own minimum, for the atoms around the named group alone. In the quantity's name, M stands for an added group's central atom, A for one of the face's own atoms other than C, N, O or a chalcogen, and Hal for a halogen. A mean is over r²SCAN+rVV10's modes of that motion, by our code's assignment, whatever their phase or intensity, so neither it nor a highest mode need be where a member's band peaks. The other methods' modes are matched to those. Anharmonicity, which these values lack, lowers a stretch of H by about 4%, or more if it's hydrogen-bonded. Against 31 measured bands of groups on semiconductors, r²SCAN+rVV10's wavenumbers (with anharmonicity for stretches of H, and otherwise harmonic) are a median 0.6% off, or 12 cm⁻¹, with 12 too high. 30 are within 6%, and the worst is 7% off. Of 23 differences of 20 cm⁻¹ or more between like bands, 23 have the right sign, and their median error is 30%. That passed our marks, which were a median of 2.5%, nine in ten within 6%, four signs in five, and differences to 50%."], "members": [{"member": "at the two atoms of one dimer (bare Ge and bare Ge)", "note": "Here it's the mean umbrella of CH₃ on Ge.", "r²SCAN+rVV10": 1229.0, "rev-vdW-DF2": 1199.0, "PBEsol": 1178.0}, {"member": "at the two atoms of one dimer (bare Si and bare Ge)", "note": "Here it's the mean umbrella of CH₃ on Si.", "r²SCAN+rVV10": 1251.0, "rev-vdW-DF2": 1223.0, "PBEsol": 1194.0}, {"member": "at the two atoms of one dimer (bare Si and bare Si)", "note": "Here it's the mean umbrella of CH₃ on Si.", "r²SCAN+rVV10": 1253.0, "rev-vdW-DF2": 1224.0, "PBEsol": 1195.0}], "agreement": {"margin": 10.0, "all methods": {"on_each_member's_sign": {"agree": 3, "disagree": 0}, "on_each_pair's_order": {"agree": 2, "disagree": 0, "too_close_to_tell": 1}}, "rev-vdW-DF2 against r²SCAN+rVV10": {"on_each_member's_sign": {"agree": 3, "disagree": 0}, "on_each_pair's_order": {"agree": 2, "disagree": 0, "too_close_to_tell": 1}, "mean_difference": -29.0, "mean_absolute_difference_as_percent_of_the_mean_size": 2.3, "mean_absolute_difference_in_changes_between_members_as_percent_of_their_mean_size": 8.3}, "PBEsol against r²SCAN+rVV10": {"on_each_member's_sign": {"agree": 3, "disagree": 0}, "on_each_pair's_order": {"agree": 2, "disagree": 0, "too_close_to_tell": 1}, "mean_difference": -55.3, "mean_absolute_difference_as_percent_of_the_mean_size": 4.4, "mean_absolute_difference_in_changes_between_members_as_percent_of_their_mean_size": 29.2}}}, {"quantity": "the harmonic wavenumber of the mean umbrella of MH₃, after the step, in cm⁻¹", "methods_and_checks": ["Plane-wave PAW DFT on slabs in VASP 6.6.1, with each method's force constants at its own minimum, for the atoms around the named group alone. In the quantity's name, M stands for an added group's central atom, A for one of the face's own atoms other than C, N, O or a chalcogen, and Hal for a halogen. A mean is over r²SCAN+rVV10's modes of that motion, by our code's assignment, whatever their phase or intensity, so neither it nor a highest mode need be where a member's band peaks. The other methods' modes are matched to those. Anharmonicity, which these values lack, lowers a stretch of H by about 4%, or more if it's hydrogen-bonded. Against 31 measured bands of groups on semiconductors, r²SCAN+rVV10's wavenumbers (with anharmonicity for stretches of H, and otherwise harmonic) are a median 0.6% off, or 12 cm⁻¹, with 12 too high. 30 are within 6%, and the worst is 7% off. Of 23 differences of 20 cm⁻¹ or more between like bands, 23 have the right sign, and their median error is 30%. That passed our marks, which were a median of 2.5%, nine in ten within 6%, four signs in five, and differences to 50%."], "members": [{"member": "at the two atoms of one dimer (bare Ge and bare Ge)", "note": "Here it's the mean umbrella of SiH₃ on Ge.", "r²SCAN+rVV10": 856.0, "rev-vdW-DF2": 825.0, "PBEsol": 801.0}, {"member": "at the two atoms of one dimer (bare Si and bare Ge)", "note": "Here it's the mean umbrella of SiH₃ on Ge.", "r²SCAN+rVV10": 857.0, "rev-vdW-DF2": 826.0, "PBEsol": 802.0}, {"member": "at the two atoms of one dimer (bare Si and bare Si)", "note": "Here it's the mean umbrella of SiH₃ on Si.", "r²SCAN+rVV10": 861.0, "rev-vdW-DF2": 832.0, "PBEsol": 806.0}], "agreement": {"margin": 10.0, "all methods": {"on_each_member's_sign": {"agree": 3, "disagree": 0}, "on_each_pair's_order": {"agree": 0, "disagree": 0, "too_close_to_tell": 3}}, "rev-vdW-DF2 against r²SCAN+rVV10": {"on_each_member's_sign": {"agree": 3, "disagree": 0}, "on_each_pair's_order": {"agree": 0, "disagree": 0, "too_close_to_tell": 3}, "mean_difference": -30.3, "mean_absolute_difference_as_percent_of_the_mean_size": 3.5, "mean_absolute_difference_in_changes_between_members_as_percent_of_their_mean_size": null}, "PBEsol against r²SCAN+rVV10": {"on_each_member's_sign": {"agree": 3, "disagree": 0}, "on_each_pair's_order": {"agree": 0, "disagree": 0, "too_close_to_tell": 3}, "mean_difference": -55.0, "mean_absolute_difference_as_percent_of_the_mean_size": 6.4, "mean_absolute_difference_in_changes_between_members_as_percent_of_their_mean_size": null}}}, {"quantity": "the harmonic wavenumber of the highest heavy-atom stretch of CH₃ on A, after the step, in cm⁻¹", "methods_and_checks": ["Plane-wave PAW DFT on slabs in VASP 6.6.1, with each method's force constants at its own minimum, for the atoms around the named group alone. In the quantity's name, M stands for an added group's central atom, A for one of the face's own atoms other than C, N, O or a chalcogen, and Hal for a halogen. A mean is over r²SCAN+rVV10's modes of that motion, by our code's assignment, whatever their phase or intensity, so neither it nor a highest mode need be where a member's band peaks. The other methods' modes are matched to those. Anharmonicity, which these values lack, lowers a stretch of H by about 4%, or more if it's hydrogen-bonded. Against 31 measured bands of groups on semiconductors, r²SCAN+rVV10's wavenumbers (with anharmonicity for stretches of H, and otherwise harmonic) are a median 0.6% off, or 12 cm⁻¹, with 12 too high. 30 are within 6%, and the worst is 7% off. Of 23 differences of 20 cm⁻¹ or more between like bands, 23 have the right sign, and their median error is 30%. That passed our marks, which were a median of 2.5%, nine in ten within 6%, four signs in five, and differences to 50%."], "members": [{"member": "at the two atoms of one dimer (bare Ge and bare Ge)", "note": "Here it's the highest heavy-atom stretch of CH₃ on Ge.", "r²SCAN+rVV10": 568.0, "rev-vdW-DF2": 546.0, "PBEsol": 562.0}, {"member": "at the two atoms of one dimer (bare Si and bare Ge)", "note": "Here it's the highest heavy-atom stretch of CH₃ on Si.", "r²SCAN+rVV10": 690.0, "rev-vdW-DF2": 669.0, "PBEsol": 681.0}, {"member": "at the two atoms of one dimer (bare Si and bare Si)", "note": "Here it's the highest heavy-atom stretch of CH₃ on Si.", "r²SCAN+rVV10": 690.0, "rev-vdW-DF2": 668.0, "PBEsol": 681.0}], "agreement": {"margin": 10.0, "all methods": {"on_each_member's_sign": {"agree": 3, "disagree": 0}, "on_each_pair's_order": {"agree": 2, "disagree": 0, "too_close_to_tell": 1}}, "rev-vdW-DF2 against r²SCAN+rVV10": {"on_each_member's_sign": {"agree": 3, "disagree": 0}, "on_each_pair's_order": {"agree": 2, "disagree": 0, "too_close_to_tell": 1}, "mean_difference": -21.7, "mean_absolute_difference_as_percent_of_the_mean_size": 3.3, "mean_absolute_difference_in_changes_between_members_as_percent_of_their_mean_size": 0.8}, "PBEsol against r²SCAN+rVV10": {"on_each_member's_sign": {"agree": 3, "disagree": 0}, "on_each_pair's_order": {"agree": 2, "disagree": 0, "too_close_to_tell": 1}, "mean_difference": -8.0, "mean_absolute_difference_as_percent_of_the_mean_size": 1.2, "mean_absolute_difference_in_changes_between_members_as_percent_of_their_mean_size": 2.5}}}, {"quantity": "the harmonic wavenumber of the highest heavy-atom stretch of MH₃, after the step, in cm⁻¹", "methods_and_checks": ["Plane-wave PAW DFT on slabs in VASP 6.6.1, with each method's force constants at its own minimum, for the atoms around the named group alone. In the quantity's name, M stands for an added group's central atom, A for one of the face's own atoms other than C, N, O or a chalcogen, and Hal for a halogen. A mean is over r²SCAN+rVV10's modes of that motion, by our code's assignment, whatever their phase or intensity, so neither it nor a highest mode need be where a member's band peaks. The other methods' modes are matched to those. Anharmonicity, which these values lack, lowers a stretch of H by about 4%, or more if it's hydrogen-bonded. Against 31 measured bands of groups on semiconductors, r²SCAN+rVV10's wavenumbers (with anharmonicity for stretches of H, and otherwise harmonic) are a median 0.6% off, or 12 cm⁻¹, with 12 too high. 30 are within 6%, and the worst is 7% off. Of 23 differences of 20 cm⁻¹ or more between like bands, 23 have the right sign, and their median error is 30%. That passed our marks, which were a median of 2.5%, nine in ten within 6%, four signs in five, and differences to 50%."], "members": [{"member": "at the two atoms of one dimer (bare Ge and bare Ge)", "note": "Here it's the highest heavy-atom stretch of SiH₃ on Ge.", "r²SCAN+rVV10": 352.0, "rev-vdW-DF2": 337.0, "PBEsol": 342.0}, {"member": "at the two atoms of one dimer (bare Si and bare Ge)", "note": "Here it's the highest heavy-atom stretch of SiH₃ on Ge.", "r²SCAN+rVV10": 356.0, "rev-vdW-DF2": 344.0, "PBEsol": 347.0}, {"member": "at the two atoms of one dimer (bare Si and bare Si)", "note": "Here it's the highest heavy-atom stretch of SiH₃ on Si.", "r²SCAN+rVV10": 470.0, "rev-vdW-DF2": 454.0, "PBEsol": 457.0}], "agreement": {"margin": 10.0, "all methods": {"on_each_member's_sign": {"agree": 3, "disagree": 0}, "on_each_pair's_order": {"agree": 2, "disagree": 0, "too_close_to_tell": 1}}, "rev-vdW-DF2 against r²SCAN+rVV10": {"on_each_member's_sign": {"agree": 3, "disagree": 0}, "on_each_pair's_order": {"agree": 2, "disagree": 0, "too_close_to_tell": 1}, "mean_difference": -14.3, "mean_absolute_difference_as_percent_of_the_mean_size": 3.7, "mean_absolute_difference_in_changes_between_members_as_percent_of_their_mean_size": 3.4}, "PBEsol against r²SCAN+rVV10": {"on_each_member's_sign": {"agree": 3, "disagree": 0}, "on_each_pair's_order": {"agree": 2, "disagree": 0, "too_close_to_tell": 1}, "mean_difference": -10.7, "mean_absolute_difference_as_percent_of_the_mean_size": 2.7, "mean_absolute_difference_in_changes_between_members_as_percent_of_their_mean_size": 3.4}}}]}